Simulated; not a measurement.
{"formula": "Rb2YbMgSb2", "space_group": "P-4m2", "property": "band gap", "method": {"name": "HSE06, without phonons or spin–orbit coupling, but for the values that name the coupling", "program": "dft", "known_error": "In our tests on two compounds of divalent ytterbium, HSE06's gap without spin–orbit coupling was 0.3 and 0.85 eV narrower than the measured one."}, "notes": ["HSE06's band edges were sought on its k-mesh, at points where the ground state's bands lie at or near their edges, and where its own levels pointed to a narrower gap. So a place that symmetry doesn't fix is usually taken from those bands, and is only rough.", "The change that spin–orbit coupling makes to the gap is from HSE06 made self-consistent with it.", "HSE06 puts ytterbium's filled 4f levels too high, so a gap that starts from them is too narrow, and far too narrow with the coupling.", "Coordinates of k are in the reciprocal axes of the conventional cell.", "The remaining notes are on the crystal's structure and ground state.", "r²SCAN binds trivalent Yb too weakly, by about 0.6 eV for each Yb atom beyond its usual error, and divalent YbCl₂ by 0.4, in our tests against measurement.", "r²SCAN puts ytterbium's filled 4f states too high, so the real gap may be much wider than r²SCAN's.", "The ground state's two gaps alone don't show whether spin–orbit coupling has inverted the bands."], "values": {"band_gap_eV": 1.56, "gap_type": "indirect", "valence_top_at": "near k = (0.19, 0.19, 0.03)", "conduction_bottom_at": "Γ", "least_direct_gap_eV": 1.6, "least_direct_gap_at": "Γ", "band_gap_with_spin_orbit_eV": 1.07, "gap_type_with_spin_orbit": "indirect, but nearly direct", "least_direct_gap_with_spin_orbit_eV": 1.08}, "structure": {"cell": {"a": 5.053, "c": 8.525}, "sites": [["Rb", "2g", 0, 0.5, 0.3593], ["Yb", "1a", 0, 0, 0], ["Mg", "1b", 0.5, 0.5, 0], ["Sb", "2g", 0, 0.5, 0.8039]], "relaxed_in": "r²SCAN+rVV10", "starting_structure": "a calculated one from the Open Quantum Materials Database"}, "ground_state": {"method": "r²SCAN+rVV10", "program": "dft", "energy_above_hull_meV_per_atom": 0, "band_gap_eV": 0.3, "band_gap_with_spin_orbit_eV": 0.11, "magnetic_order": "none"}, "run_times": {"this_property": ["HSE06 single point with band energies (6 atoms, 64 k-points, bands at 2 k-points): 75 s on 16 vCPUs (Intel Xeon).", "HSE06+SOC single point with band energies (6 atoms, 64 k-points, bands at 2 k-points): 7.0 min on 16 vCPUs (Intel Xeon).", "Together these used 2.2 vCPU-hours."]}}